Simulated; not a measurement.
{"formula": "NaAl11O17", "space_group": "P6_3/mmc", "property": "the elastic constants, and the bulk, shear and Young's moduli", "method": {"name": "small strains, starting from the crystal as relaxed in optB88-vdW", "program": "VASP 6.6.1", "run_in": "optB88-vdW", "as_run": ["VASP strained the relaxed crystal, in optB88-vdW."], "in_general": "The cell is strained slightly along each independent direction, its atoms are relaxed, and the elastic constants are read from the stresses, in the ground state's own method and magnetic order. The moduli are Hill's means for a dense polycrystal at 0 K. They say how a perfect crystal gives at first, and nothing of when it yields or breaks. Our DFT code, VASP or ABINIT gives the forces and stresses, and our own scripts fit the constants to them. Outside our DFT code they also relax the atoms, and they correct VASP's stress for its cutoff.", "caveats": ["Real β-alumina has extra Na and O, disordered in its conducting planes. This is the ideal NaAl₁₁O₁₇."]}, "notes": ["VASP strained the relaxed crystal, in optB88-vdW."], "values": {"bulk_modulus_in_GPa": 155, "shear_modulus_in_GPa": 69, "Young's_modulus_in_GPa": 181}, "structure": {"cell": {"a": 5.636, "c": 22.716}, "sites": [["Na", "2c", "1/3", "2/3", 0.25], ["Al", "2a", 0, 0, 0], ["Al", "4f", "1/3", "2/3", 0.5247], ["Al", "4f", "1/3", "2/3", 0.6755], ["Al", "12k", 0.1675, 0.335, 0.107], ["O", "2d", "1/3", "2/3", 0.75], ["O", "4e", 0, 0, 0.1417], ["O", "4f", "1/3", "2/3", 0.0555], ["O", "12k", 0.1571, 0.3142, 0.5499], ["O", "12k", 0.4967, 0.9934, 0.1461]], "relaxed_in": "optB88-vdW", "starting_structure": "a calculated one from the Materials Project"}, "notes_on_the_results": {"notes": ["Elastic constants in GPa (atoms relaxed under strains of about 1%, x along a and y in the plane of a and b): C₁₁ = 324, C₁₂ = 126, C₁₃ = 65.2, C₃₃ = 257, C₄₄ = 37.5.", "A polycrystal, by Hill's mean: bulk modulus 155 GPa, shear modulus 69.3 GPa, Young's modulus 181 GPa, Poisson's ratio 0.31."]}, "run_times": {"this_calculation": ["The learned potential PET-OMat, finite-difference Hessian to precondition DFT's relaxation, 5 runs (58 atoms): 13 to 39 s each on 4 vCPUs (AMD EPYC), summing to 2.1 min.", "VASP, optB88-vdW relaxation in a fixed cell for the elastic constants, 5 runs (58 atoms, 50 k-points): from 9.0 min (2 steps) to 91 min (10 steps) on 32 vCPUs, summing to 2.6 h.", "Together these used 84 vCPU-hours."]}}